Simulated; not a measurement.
{"formula": "RbCrGeSe3", "space_group": "P2_1/m", "property": "orbital make-up of the electronic states", "method": {"name": "r²SCAN+rVV10, with Löwdin's projections of the states", "program": "our DFT code", "known_error": "In our tests on 61 crystals, our DFT code and VASP agreed within 0.05 eV on a centre and 1 point on a share nine times in ten, but another choice of orbitals often changes a share by 10 to 60% of itself, and typically moves a centre by 0.1 eV, or by 0.3 for an early metal's d and 0.7 for a metal's p."}, "notes": ["Our DFT code projects the states on free atoms' orbitals, made orthogonal by Löwdin's method, and our own script averages over energy, so counts and shares are approximate.", "A shell's centre is the mean energy of the middle 80% of its filled states, over all its element's atoms, and its marks are the means around their 10% and 90% points. Its count includes its share of the bonds, so a formally empty shell has one too.", "Energies are from the valence-band top, and states are counted down to −17 eV. A shell may have gaps between its marks, so its centre is a mean and needn't be a level. Weight in a distant band can pull a mark far out, and the centre too.", "The shares of the highest filled and the lowest empty state are means over any states that are degenerate with them. Those within 0.3 eV can differ, since a flatter band nearby can outweigh that state.", "The rest of the states lies in shells that aren't named, such as most elements' outer s, or in no orbital, as between the atoms. Most metals' empty p shells aren't projected on, so their neighbours' counts and shares take in part of that weight.", "These states are calculated without spin–orbit coupling, which would split Rb 4p and Se 4p.", "The remaining notes are on the crystal's structure and ground state.", "Without a U, the gap in r²SCAN+rVV10 of a compound with moments on an open d shell can be several times too narrow.", "r²SCAN+rVV10 can choose the wrong magnetic order, or give one to a crystal that really has none."], "caution": "The crystal's structure or ground state is in some doubt; see the notes after the results.", "values": {"filled_shells": {"Rb 4p": {"electrons_per_atom": 6.0, "centre_eV": -11.9, "lower_mark_eV": -12.3, "upper_mark_eV": -11.8}, "Cr 3d": {"electrons_per_atom": 4.7, "centre_eV": -2.5, "lower_mark_eV": -4.8, "upper_mark_eV": -1.3}, "Ge 4s": {"electrons_per_atom": 1.6, "centre_eV": -7.91, "lower_mark_eV": -13.1, "upper_mark_eV": -1.6}, "Ge 4p": {"electrons_per_atom": 2.3, "centre_eV": null, "lower_mark_eV": null, "upper_mark_eV": -1.5}, "Se 4p": {"electrons_per_atom": 4.7, "centre_eV": -3.08, "lower_mark_eV": -5.2, "upper_mark_eV": -1.3}}, "shares_within_0.3_eV_of_the_valence_band_top_percent": {"Se 4p": 55, "Ge 4s": 20, "Ge 4p": 13, "Cr 3d": 6, "the rest": 6}, "shares_within_0.3_eV_of_the_conduction_band_bottom_percent": {"Cr 3d": 45, "Se 4p": 33, "Ge 4p": 6, "Ge 4s": 3, "the rest": 13}, "shares_of_the_highest_filled_state_percent": {"Se 4p": 57, "Ge 4s": 20, "Ge 4p": 13, "Cr 3d": 6, "the rest": 5}, "shares_of_the_lowest_empty_state_percent": {"Cr 3d": 41, "Se 4p": 24, "Ge 4p": 7, "Ge 4s": 3, "the rest": 25}, "other_spins_edge_below_the_valence_band_top_eV": 0.14, "other_spins_edge_above_the_conduction_band_bottom_eV": 0.49, "top_and_bottom_have_opposite_spins": false}, "structure": {"cell": {"a": 8.562, "b": 3.788, "c": 10.445, "beta": 112.24}, "sites": [["Rb", "2e", 0.2192, 0.25, 0.2616], ["Cr", "2e", 0.628, 0.25, 0.1537], ["Ge", "2e", 0.1274, 0.25, 0.5552], ["Se", "2e", 0.1484, 0.25, 0.7939], ["Se", "2e", 0.5862, 0.25, 0.9037], ["Se", "2e", 0.6576, 0.25, 0.4125]], "relaxed_in": "r²SCAN+rVV10", "starting_structure": "a calculated one from the Open Quantum Materials Database"}, "ground_state": {"method": "r²SCAN+rVV10", "program": "our DFT code", "energy_above_hull_meV_per_atom": 21, "magnetic_order": "ferromagnetic", "kind_of_order_is_decided_in_this_method": false}, "notes_on_the_results": {"notes": ["Part of Ge 4p lies far down, among the s bands, which pull its lower mark down to −12.8 eV, and can pull its centre too, which comes out at −4.80 eV, so neither is given as a value.", "The highest energy at which Rb 4p holds most of the states is −11.66 eV, and the next band begins 2.25 eV above that.", "The remaining notes are on the crystal's structure and ground state.", "The magnetic order is undecided, since the lowest states are too close to rank with confidence.", "The gap depends on the order: in r²SCAN+rVV10 and on the same k-points, another state, with opposed spins and no net moment, has a gap that is 0.08 eV wider."]}, "run_times": {"this_property": ["Our DFT code, r²SCAN+rVV10 single point with density of states (12 atoms, 96 k-points, 630-point k-mesh for the density of states, spin-polarised): 1.8 min on 16 vCPUs (Intel Xeon)."]}}